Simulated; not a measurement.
{"step": "TiF* + H* → Ti* + HF*", "face": "C49-TiSi₂(021)", "about": "Part of a network of reactions for the thermal atomic layer deposition of TiSi2 on itself. The slab was cut from the crystal at rev-vdW-DF2's lattice (a = 3.537, b = 13.585, c = 3.572 Å), and is 8.6 Å thick, with its lowest 56% of atoms held and Si outermost. In rev-vdW-DF2 it had the lowest surface energy, by only 0.1%, of 34 endings of 9 low-index faces that aren't polar, each in its smallest cell, at chemical potentials midway between those of the film's equilibria with its two neighbouring solids. In rev-vdW-DF2's tests of this slab with Cl, CO and an adatom, a finer k-mesh than the energies' moved an energy of adsorption by up to 0.010 eV (0.7%), a wider cell (where the site was the same) by 0.01 eV (0.8%), and more held layers by 0.04 eV (3.3%), where the percentages are of those energies' mean size. By rev-vdW-DF2's static energies this ending would take up more Si even at the film's Si-poor limit, so a lone fragment here binds to a face that would probably be partly covered. The solid TiSi2 of a cycle's reactions is the usual form, against which this one's static energy is -0.015 eV an atom in rev-vdW-DF2. The film is taken to be this form of the crystal, though it may grow in another, or be amorphous.", "method": "Plane-wave PAW DFT in our DFT code. rev-vdW-DF2 made the structures and vibrations, from starts that learned potentials proposed, and r²SCAN+rVV10, optB88-vdW and RPBE are single points on those structures. optB88-vdW is close kin to rev-vdW-DF2, so their agreement shows little, and RPBE has no dispersion, so it binds large fragments too weakly. A star marks what is adsorbed. Each fragment is alone in its cell on a clean face, where a film that grows is crowded and rough. Energies are electronic, with no zero-point energy unless they say so. The slab is Ti30Si60, with its lowest 50 atoms held, in a cell of 1.36 nm² by 30 Å, with a dipole correction. Its k-mesh is 2×2 shifted for structures and 3×3 for energies, which are extrapolated from a Gaussian smearing of 0.2 eV. Each energy had a search for lower electronic states. rev-vdW-DF2's also tested for a magnet, and the other methods have spin only where it found one. Wavenumbers are with the slab held still, so by the reduced mass the stretch of a bond to one of its atoms is too low, by up to about half where that atom is much the lighter. Reactants and products are each at their lowest found, and apart, from runs that aren't among those timed here. Atoms count as bonded within 1.22 times the sum of their covalent radii plus 0.1 Å, and hollows of different stacking aren't told apart.", "search": "The learned potential PET-MAD began 18 scans and 40 guesses with the bonds half made, and refined the lowest, which it also tried at 24 other places. Another learned potential climbed from 32 copies of the lowest tops. DFT tried 2 of the lowest paths, and a lower one may exist. Moves between sites and conformers are taken to be faster than the step. One calculator jumped between all these structures, which is the likely cause of any warning on its trajectory's energy.", "known_errors": ["Against 15 barriers of small molecules on Ru, Rh, Ir and NiAl, derived from measurements (three are those of functionals that match molecular beams, one of them RPBE), the mean absolute error was 0.41 eV (46% of the mean size) in rev-vdW-DF2, 0.50 (55%) in r²SCAN+rVV10, 0.35 (39%) in optB88-vdW and 0.16 (18%) in RPBE. On average rev-vdW-DF2 put the 7 from the gas 0.56 eV (77%) too low, the 5 splittings on the surface 0.29 eV (31%) too low and the 3 recombinations 0.28 eV (22%) too high. In rev-vdW-DF2, 29 differences between them of over 0.2 eV (0.87 on average) were 58% off, and 86% had the right sign. So rev-vdW-DF2 missed our pass mark (0.2 eV and 25%, with differences under 50% off and 85% right in sign). RPBE met it. Trends between faces are barely tested. No measured case had a halogen, a precursor or a large ligand, or was on Mo or a silicide.", "In all 26 whole reactions that were checked against tabulated enthalpies (of metal halides, carbonyls and RuO₄), all four methods put the way from the gaseous precursor to the film too far uphill, by a mean 1.6 to 1.9 eV a molecule (47% to 57% of the mean size). Their spread doesn't show this error, and how it's shared among the steps is unknown.", "A random 162 steps were searched again on PET-MAD alone, about three times as hard and from another seed. In rev-vdW-DF2 its top was over 0.1 eV lower (about 14% of a typical barrier) in 24, and that much higher in 11. Only 10 of the lower ones were converged saddles that lead to the products, and those were at most 0.5 eV lower.", "As a test of the program alone, VASP made r²SCAN+rVV10 single points on the same structures for 1099 steps of smaller fragments without spin. Its barriers differed from our DFT code's by a mean 0.004 eV (0.6% of their mean size), and by at most 0.03."], "outcome": "On the lowest proposed path DFT couldn't converge this step's saddle, so the barrier is only an estimate, which may be too high or too low. The top is no stationary point: DFT relaxed it with its reacting coordinates held where PET-MAD's path was highest, and with springs on any other bond within the adsorbate that was about to part. ", "reaction_energy_eV": {"rev-vdW-DF2": 2.39, "r²SCAN+rVV10": 2.56, "optB88-vdW": 2.43, "RPBE": 2.27, "range": "0.29 eV, 12% of their mean size (0.17 eV without RPBE)", "signs": "agree"}, "in_rev-vdW-DF2": {"apart": {"TiF*": "Ti to 4 Si and 2 Ti", "H*": "H to 1 Si", "Ti*": "Ti to 4 Si and 2 Ti", "HF*": "no bond to the slab"}, "at_the_top": {"bonds_to_the_slab_Å": {"Ti1–Si(s)": [2.46, 2.47, 2.5, 2.81], "Ti1–Ti(s)": [2.75, 2.76], "F2–Si(s)": [2.06], "H3–Si(s)": [1.88]}, "own_bonds_Å": {"F2–H3": 1.11}, "bader_charge_e": 0.62, "bader_charges_e": {"Ti1": 0.96, "F2": -0.75, "H3": 0.42}, "work_function_eV": {"clean": 4.95, "with_it": 4.62}, "d_band_centre_of_the_bonded_atoms_when_clean_eV": 1.01, "largest_move_of_a_slab_atom_Å": 0.21, "wavenumbers_cm-1": "360i 56 186 230 239 254 632 773 1039"}}, "run_times": ["a search for a fragment's poses with the learned potential PET-MAD (92 atoms): 172 s on 16 vCPUs (AMD EPYC).", "a search for a step's saddles with the learned potential PET-MAD (93 atoms): 3,446 s on 16 vCPUs (AMD EPYC).", "rev-vdW-DF2 search for a saddle and its ends in our DFT code, with the learned potential PET-MAD choosing the steps, 2 runs (93 atoms): 628 to 5,546 s each on 16 vCPUs (AMD EPYC, Intel Xeon).", "rev-vdW-DF2 relaxation of a slab in our DFT code (90 atoms): 52 s on 16 vCPUs (Intel Xeon).", "rev-vdW-DF2 single point on a slab in our DFT code, with a search for lower electronic states, 3 runs (90 to 93 atoms): 28 to 844 s each on 16 vCPUs (AMD EPYC, Intel Xeon).", "r²SCAN+rVV10 single point on a slab in our DFT code, with a search for lower electronic states, 2 runs (90 to 93 atoms): 181 to 591 s each on 16 vCPUs (AMD EPYC, Intel Xeon).", "optB88-vdW single point on a slab in our DFT code, with a search for lower electronic states, 2 runs (90 to 93 atoms): 71 to 78 s each on 16 vCPUs (AMD EPYC, Intel Xeon).", "RPBE single point on a slab in our DFT code, with a search for lower electronic states, 2 runs (90 to 93 atoms): 42 to 127 s each on 16 vCPUs (AMD EPYC, Intel Xeon).", "searches for saddles and their ends with a learned potential, and not DFT (93 atoms): 30 s on one shared H100.", "rev-vdW-DF2 force constants of an adsorbate by finite differences in our DFT code (93 atoms): 317 s on 16 vCPUs (AMD EPYC)."]}